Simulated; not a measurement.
{"material": "amorphous SiO₂/largely crystalline HfO₂ with an oxide layer of 75% Ge and 25% Be", "family": "dipole layers between amorphous silica and largely crystalline hafnia", "design": {"dopant": "Ge", "codopant": "Be", "share": 25}, "added_cations_1e14_per_cm2": {"Be": 1.81, "Ge": 5.44}, "method": "Learned potentials made this structure. NEP89 quenched the two films, and PET-MAD relaxed them, and then, with every mass set to 25 u, melted the middle of the stack at 5000 K, held it at 3200 K for 4.5 ps, cooled it to 1400 K in 9 ps and then to 100 K, and relaxed it. r²SCAN at 500 eV (PAW, Γ point, dipole correction) then relaxed it for up to 12 steps, towards 0.12 eV/Å. Atoms tagged 0 stayed where the potentials put them, and those tagged 2 moved as one body. The undoped stacks' and crystalline oxides' values were calculated beforehand in the DFT code, with the same PAW files. A threshold shift is the vacuum step of a blank, which is the same stack with a layer of HfO₂, less this stack's.", "check_against_measurements": "This method missed its check: for six elements, differences between mean shifts were 0.32 V off, where 0.25 was allowed and predicting no change gives 0.44. That supports a large change's direction, and not its size. The other quantities are unchecked. No measured shift was compared for Be. No measured shift was compared for Ge.", "limits": "There is no silicon channel, gate metal or fixed charge, and the layer was put at the interface by hand. The potentials have no explicit long-range electrostatics. PET-MAD's energies favour large dipoles more than r²SCAN's do, so it probably exaggerates differences between layers. The slab's free faces can set its gap. The melt's height is fixed by an assumed volume for each oxide, which the added thickness mostly repeats.", "note": "This is one small glass. Its step scatters from glass to glass by 0.6 to 1.2 V, depending on the layer, so only the mean of many is a prediction. A state's shares are as the DFT code divides it among the atoms, and another division would give other shares.", "zero_of_the_shifts": "The blank only adds HfO₂ to HfO₂, which should shift nothing, yet its vacuum step lies 0.26 ± 0.05 V from that of the stack with no layer, for an unknown cause. So the zero of these shifts is unsure by about that much, and those from the blank were mostly more negative than the measured ones. This layer's mean shift is negative from the blank and positive from the stack with no layer, so the calculation doesn't show which way it moves a threshold.", "threshold_shift_of_all_cells_V": {"mean": -0.013, "standard_error": 0.083, "cells": 125, "mean_from_the_stack_with_no_layer": 0.26}, "r2SCAN": {"vacuum_step_hafnia_less_silica_eV": -1.819, "slab_gap_eV": 4.182, "highest_filled_state_shares": {"O": 0.95, "Si": 0.01, "Hf": 0.02, "Ge": 0.01, "Be": 0.02}, "lowest_empty_state_shares": {"O": 0.55, "Si": 0.01, "Hf": 0.19, "Ge": 0.25, "Be": 0.01}, "threshold_shift_V": 0.935, "largest_force_left_eV_per_angstrom": 0.069, "dopants": {"Be": {"effective_coordination_number": 2.75, "oxygen_bond_angstrom": 1.57, "share_of_its_oxygens_on_Si": 0.5, "share_of_its_oxygens_on_Hf": 0.67}, "Ge": {"effective_coordination_number": 4.36, "oxygen_bond_angstrom": 1.803, "share_of_its_oxygens_on_Si": 0.04, "share_of_its_oxygens_on_Hf": 0.88}}, "Si_O_Si_bridges": 45, "oxygens_on_one_Si": 6, "O_O_bonds": 0}, "structure_from_the_learned_potentials": {"cell_angstrom": [10.5, 10.5, 29.0], "elements": "O Si O O O O Si O O O Si O O Si O O Si Si Si O O Si O O O Si Si O Si O O O Si O O Si Si O O Si O Si O Si O O O O Si Si O O Si O O Si O O Si O O O O O O O Si O O O Si O O O Hf O O O O O Hf O O Hf O O Hf O O O Hf O O O Hf O O O Hf O Hf O O O O O O O O O O O Hf O O Hf Hf Hf O O Hf O O Hf Hf Hf Hf Hf Hf Hf O O O Hf Hf Hf O O O O O O Hf O Ge O O O O O Be Be O O Ge Ge O O O O O O Ge Ge Ge O", "tags": "0100100010110011011101001011001101001001100010000001001000010111011011111122122211121122122121122121112221121222221121222221212221111111211112121111111111111111111111", "positions_angstrom": [[7.891, 5.193, 6.481], [9.372, 1.748, 10.475], [6.822, 0.282, 8.21], [1.609, 0.13, 8.161], [1.738, 2.099, 10.375], [0.536, 1.276, 6.039], [8.693, 3.921, 7.145], [8.406, 7.182, 8.182], [3.5, 8.787, 12.02], [0.491, 7.145, 8.074], [8.925, 4.663, 10.247], [7.83, 1.746, 10.017], [2.058, 3.404, 5.531], [9.74, 7.282, 9.121], [9.771, 6.077, 10.252], [7.064, 8.923, 10.064], [4.563, 2.6, 8.419], [2.267, 7.799, 11.632], [7.362, 4.61, 14.015], [7.416, 4.996, 10.682], [5.439, 8.671, 7.914], [9.919, 9.304, 11.319], [3.94, 5.146, 5.392], [1.858, 6.798, 5.801], [4.572, 5.574, 18.261], [4.308, 0.776, 6.091], [6.159, 5.698, 11.423], [9.766, 0.454, 11.395], [6.03, 9.64, 9.064], [7.02, 7.79, 6.008], [5.955, 9.737, 12.331], [3.657, 0.844, 12.318], [7.302, 1.797, 8.477], [9.78, 8.74, 9.801], [4.41, 7.724, 5.646], [0.564, 7.515, 6.478], [7.034, 8.692, 11.676], [9.622, 7.086, 5.85], [4.414, 2.258, 5.342], [2.766, 3.398, 10.463], [1.668, 1.764, 15.537], [1.221, 1.483, 8.963], [6.127, 2.892, 8.517], [3.434, 6.524, 6.128], [7.805, 6.068, 14.665], [3.928, 3.719, 7.465], [5.436, 10.142, 5.733], [4.317, 1.161, 7.682], [8.194, 6.815, 6.601], [3.628, 3.622, 5.876], [8.135, 2.38, 7.193], [2.177, 6.473, 12.526], [0.884, 2.815, 6.46], [3.536, 6.479, 7.738], [10.125, 1.404, 9.092], [1.424, 10.497, 6.539], [8.848, 4.271, 8.705], [2.868, 0.084, 5.803], [5.616, 8.594, 6.297], [9.629, 3.322, 10.951], [0.703, 9.109, 6.22], [6.5, 7.197, 11.906], [2.854, 3.735, 12.044], [4.817, 10.174, 10.067], [10.112, 3.799, 6.371], [4.102, 2.688, 9.936], [3.466, 6.128, 9.397], [1.507, 2.741, 7.976], [2.543, 4.783, 9.66], [8.594, 8.82, 12.175], [4.45, 10.063, 11.688], [2.655, 7.356, 10.082], [10.133, 7.372, 15.539], [4.976, 8.371, 17.865], [10.085, 0.738, 22.129], [8.337, 10.122, 21.842], [9.921, 3.397, 19.958], [6.585, 9.8, 23.653], [8.336, 7.398, 21.65], [8.332, 2.149, 21.642], [2.646, 2.176, 13.442], [3.071, 0.948, 19.946], [4.744, 2.607, 17.527], [4.834, 8.652, 23.231], [1.328, 5.739, 18.244], [6.597, 1.108, 16.251], [1.334, 8.654, 23.234], [1.333, 4.876, 21.844], [7.866, 9.284, 18.606], [4.834, 10.123, 21.839], [8.334, 3.4, 23.228], [6.626, 6.627, 19.946], [8.335, 4.873, 21.842], [8.653, 3.813, 13.426], [8.384, 7.498, 19.474], [3.085, 2.107, 23.598], [3.089, 7.358, 23.607], [9.672, 4.216, 16.338], [6.584, 5.987, 22.133], [0.769, 3.185, 17.92], [9.84, 10.308, 18.378], [5.11, 0.2, 18.762], [4.832, 4.875, 21.843], [6.581, 7.359, 23.601], [6.583, 2.108, 23.596], [9.959, 6.17, 19.963], [1.12, 9.721, 14.499], [4.83, 7.4, 21.647], [3.008, 8.567, 19.569], [4.832, 2.149, 21.642], [10.081, 2.106, 23.601], [1.334, 10.124, 21.841], [3.084, 0.738, 22.127], [1.331, 7.402, 21.652], [0.866, 8.699, 11.761], [8.067, 2.765, 16.476], [8.336, 8.652, 23.233], [1.296, 2.136, 19.52], [3.083, 9.8, 23.654], [1.331, 2.151, 21.644], [4.833, 3.4, 23.228], [10.086, 9.798, 23.657], [10.082, 7.356, 23.61], [1.362, 7.373, 19.472], [10.084, 5.99, 22.136], [9.884, 4.718, 18.372], [1.332, 3.402, 23.23], [6.586, 0.736, 22.126], [3.083, 5.99, 22.135], [6.325, 9.7, 17.246], [10.019, 0.928, 20.06], [2.978, 6.121, 20.072], [6.753, 1.774, 19.951], [1.173, 3.7, 15.925], [4.715, 7.144, 19.42], [4.798, 2.051, 19.424], [6.583, 4.548, 23.656], [8.653, 6.493, 17.667], [2.81, 4.403, 16.621], [7.372, 8.462, 16.068], [10.233, 8.614, 19.401], [10.083, 4.547, 23.658], [3.204, 9.996, 18.194], [3.082, 4.548, 23.658], [2.995, 4.832, 18.306], [0.477, 1.785, 13.349], [4.872, 5.799, 10.33], [3.0, 3.426, 19.411], [8.653, 1.413, 18.038], [1.332, 0.478, 18.254], [2.21, 5.026, 12.897], [9.592, 2.658, 13.689], [1.749, 8.496, 17.26], [6.17, 4.875, 12.871], [0.663, 8.726, 15.899], [8.417, 2.387, 19.654], [8.002, 3.738, 18.37], [10.055, 10.125, 16.343], [6.829, 3.728, 15.289], [4.232, 10.482, 16.399], [9.312, 1.833, 15.081], [1.732, 4.147, 14.076], [0.296, 0.778, 14.914], [8.413, 7.072, 15.941], [4.87, 1.63, 16.08], [4.189, 2.295, 14.652]]}, "structure_after_r2SCAN": {"cell_angstrom": [10.5, 10.5, 29.0], "elements": "O Si O O O O Si O O O Si O O Si O O Si Si Si O O Si O O O Si Si O Si O O O Si O O Si Si O O Si O Si O Si O O O O Si Si O O Si O O Si O O Si O O O O O O O Si O O O Si O O O Hf O O O O O Hf O O Hf O O Hf O O O Hf O O O Hf O O O Hf O Hf O O O O O O O O O O O Hf O O Hf Hf Hf O O Hf O O Hf Hf Hf Hf Hf Hf Hf O O O Hf Hf Hf O O O O O O Hf O Ge O O O O O Be Be O O Ge Ge O O O O O O Ge Ge Ge O", "tags": "0100100010110011011101001011001101001001100010000001001000010111011011111122122211121122122121122121112221121222221121222221212221111111211112121111111111111111111111", "positions_angstrom": [[7.891, 5.193, 6.481], [9.355, 1.76, 10.481], [6.822, 0.282, 8.21], [1.609, 0.13, 8.161], [1.743, 2.121, 10.372], [0.536, 1.276, 6.039], [8.693, 3.921, 7.145], [8.406, 7.182, 8.182], [3.495, 8.833, 12.001], [0.491, 7.145, 8.074], [8.892, 4.683, 10.243], [7.818, 1.759, 10.017], [2.058, 3.404, 5.531], [9.74, 7.282, 9.121], [9.763, 6.081, 10.255], [7.087, 8.968, 10.062], [4.563, 2.6, 8.419], [2.26, 7.86, 11.598], [7.25, 4.86, 13.946], [7.378, 5.045, 10.641], [5.439, 8.671, 7.914], [9.901, 9.314, 11.317], [3.94, 5.146, 5.392], [1.858, 6.798, 5.801], [4.341, 6.104, 18.008], [4.308, 0.776, 6.091], [6.109, 5.766, 11.348], [9.73, 0.451, 11.378], [6.03, 9.64, 9.064], [7.02, 7.79, 6.008], [5.955, 9.79, 12.332], [3.652, 0.887, 12.322], [7.302, 1.797, 8.477], [9.773, 8.736, 9.805], [4.41, 7.724, 5.646], [0.564, 7.515, 6.478], [7.026, 8.74, 11.67], [9.622, 7.086, 5.85], [4.414, 2.258, 5.342], [2.75, 3.442, 10.429], [1.65, 1.995, 15.412], [1.221, 1.483, 8.963], [6.127, 2.892, 8.517], [3.434, 6.524, 6.128], [7.635, 6.353, 14.567], [3.928, 3.719, 7.465], [5.436, 10.142, 5.733], [4.317, 1.161, 7.682], [8.194, 6.815, 6.601], [3.628, 3.622, 5.876], [8.135, 2.38, 7.193], [2.17, 6.534, 12.482], [0.884, 2.815, 6.46], [3.536, 6.479, 7.738], [10.126, 1.429, 9.105], [1.424, 10.497, 6.539], [8.848, 4.271, 8.705], [2.868, 0.084, 5.803], [5.616, 8.594, 6.297], [9.58, 3.337, 10.978], [0.703, 9.109, 6.22], [6.452, 7.258, 11.841], [2.832, 3.811, 12.006], [4.818, 10.191, 10.062], [10.112, 3.799, 6.371], [4.095, 2.734, 9.932], [3.428, 6.168, 9.373], [1.507, 2.741, 7.976], [2.501, 4.822, 9.634], [8.582, 8.829, 12.183], [4.451, 10.106, 11.684], [2.63, 7.411, 10.049], [9.956, 7.692, 15.396], [4.822, 8.855, 17.752], [9.982, 1.284, 22.008], [8.234, 10.668, 21.721], [9.866, 3.879, 19.848], [6.482, 10.346, 23.533], [8.233, 7.944, 21.529], [8.23, 2.694, 21.521], [2.592, 2.255, 13.364], [2.995, 1.457, 19.819], [4.733, 3.078, 17.372], [4.731, 9.198, 23.11], [1.247, 6.141, 18.126], [6.56, 1.472, 16.115], [1.23, 9.2, 23.114], [1.23, 5.422, 21.723], [7.758, 9.707, 18.443], [4.731, 10.669, 21.718], [8.231, 3.945, 23.107], [6.497, 7.094, 19.824], [8.232, 5.419, 21.721], [8.567, 4.083, 13.388], [8.272, 7.965, 19.359], [2.982, 2.653, 23.477], [2.986, 7.904, 23.486], [9.52, 4.697, 16.247], [6.481, 6.533, 22.012], [0.632, 3.585, 17.771], [9.771, 10.731, 18.269], [5.023, 0.679, 18.651], [4.729, 5.421, 21.722], [6.478, 7.905, 23.481], [6.48, 2.653, 23.475], [9.87, 6.655, 19.828], [1.084, 9.949, 14.465], [4.727, 7.946, 21.526], [2.912, 9.053, 19.456], [4.729, 2.695, 21.521], [9.978, 2.652, 23.48], [1.231, 10.67, 21.72], [2.981, 1.284, 22.006], [1.228, 7.948, 21.531], [0.864, 8.754, 11.756], [8.02, 3.179, 16.418], [8.233, 9.198, 23.112], [1.212, 2.614, 19.39], [2.98, 10.346, 23.534], [1.228, 2.697, 21.524], [4.73, 3.945, 23.107], [9.983, 10.344, 23.537], [9.978, 7.902, 23.489], [1.274, 7.831, 19.326], [9.981, 6.535, 22.015], [9.809, 5.184, 18.264], [1.229, 3.948, 23.109], [6.483, 1.282, 22.006], [2.98, 6.536, 22.014], [6.23, 10.089, 17.077], [9.878, 1.428, 19.931], [2.874, 6.65, 19.983], [6.675, 2.221, 19.851], [0.923, 3.916, 15.74], [4.577, 7.59, 19.28], [4.737, 2.529, 19.284], [6.48, 5.094, 23.535], [8.526, 6.915, 17.571], [2.576, 4.752, 16.31], [7.208, 8.78, 15.922], [10.105, 9.091, 19.349], [9.98, 5.093, 23.537], [3.157, 10.47, 18.108], [2.979, 5.094, 23.537], [2.856, 5.219, 17.956], [0.342, 1.883, 13.231], [4.835, 5.846, 10.271], [2.901, 3.896, 19.16], [8.555, 1.821, 17.929], [1.231, 0.913, 18.168], [2.098, 5.087, 12.791], [9.588, 2.974, 13.588], [1.523, 8.84, 17.253], [6.06, 4.99, 12.803], [0.51, 8.996, 15.829], [8.365, 2.819, 19.548], [7.918, 4.161, 18.294], [9.923, 10.453, 16.213], [6.697, 4.017, 15.233], [4.173, 10.93, 16.29], [9.472, 2.353, 15.136], [1.396, 4.251, 13.862], [0.246, 1.025, 14.836], [8.246, 7.381, 15.822], [4.855, 2.062, 15.949], [4.132, 2.638, 14.497]]}, "run_times": ["melt and quench of 2 cells with the learned potential PET-MAD, 64 runs (166 atoms): 2,776 to 7,722 s each on 4 vCPUs (AMD EPYC, Intel Xeon).", "r²SCAN relaxation, 128 runs (166 atoms): 108 to 814 s each on 16 vCPUs (AMD EPYC, Intel Xeon).", "HSE06 single point, 4 runs (166 atoms): 473 to 689 s each on 16 vCPUs (AMD EPYC)."]}